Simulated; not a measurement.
{"formula": "Ag2RuBr6", "space_group": "R-3", "property": "magnetic ground state among collinear orders", "method": {"name": "r²SCAN+rVV10", "program": "dft", "known_error": "On oxides and halides that come out as metals without a U in our tests, it told rightly whether a magnet has a net moment or is an antiferromagnet in 25 of 44, and gave moments to 32 of 38 that have no magnetic order. Its competing phases and elements may have used any of our builds. Put on one zero, their energies agreed within 0.13 meV per atom in nine of ten, but about one magnetic run in fifty ended in another state."}, "notes": ["The moments are spins alone, and a site's is that within a sphere whose radius is about 0.4 of its atom's shortest bond. That holds only a third to three quarters of a 4d or 5d ion's spin.", "Without a U, r²SCAN+rVV10 can turn an insulating oxide or halide with moments into a metal.", "r²SCAN+rVV10 can give a metal moments that are too large, or that the real one lacks, and can choose the wrong order."], "caution": "Some of these results are doubtful; see the notes after them.", "values": {"magnetic_order": "ferromagnetic", "kind_of_order_is_decided_in_this_method": true, "net_moment_μB_per_formula_unit": 2.0, "magnetisation_T": 0.1, "site_moments_μB": {"Ag": 0.09, "Ru": 1.08, "Br": 0.07}, "spin_polarisation_at_fermi_level_percent": -100, "whole_band_gap_of_the_insulating_spin_eV": 1.83, "list_of_orders": [{"order": "parallel spins", "energy_meV_per_magnetic_atom": 0}, {"order": "spins opposed in none of the Ru–Ru pairs at 6.83 Å and all at 7.00 Å", "energy_meV_per_magnetic_atom": 6.8}, {"order": "spins opposed in 2/3 of the Ru–Ru pairs at 6.83 Å and 2/3 at 7.00 Å", "energy_meV_per_magnetic_atom": 18.8}, {"order": "spins opposed in 1/3 of the Ru–Ru pairs at 6.83 Å and 1/6 at 7.00 Å", "energy_meV_per_magnetic_atom": 18.8}]}, "structure": {"cell": {"a": 6.835, "c": 17.336}, "sites": [["Ag", "6c", 0, 0, 0.322], ["Ru", "3a", 0, 0, 0], ["Br", "18f", 0.0174, 0.3055, 0.0832]], "relaxed_in": "r²SCAN+rVV10", "starting_structure": "a calculated one, made by putting other elements into a structure from the Materials Project or the Crystallography Open Database and relaxing it with the learned potential PET-OMat"}, "ground_state": {"method": "r²SCAN+rVV10", "program": "dft", "energy_above_hull_meV_per_atom": 0}, "notes_on_the_results": {"notes": ["By their coarse meshes of k-points, the list's energies can be several meV off.", "The polarisation is averaged over about 0.1 eV, and is negative since it favours the minority spin.", "This is the lowest state found from 19 collinear starts. The list's distances and energies, per Ru, are from rougher runs with fewer k-points, on the structure relaxed from parallel spins. With the two compared states relaxed and with the full k-points, the best other state lies 6.2 meV per Ru higher. The list leaves out further states, from +22 up.", "The Ru ions lie on a symmetry axis and, by a rough count from the net moment, may have their d level partly filled. Uniform strains that split it led to no clearly lower state, but no run started from a Jahn–Teller distortion that alternates from ion to ion. So r²SCAN+rVV10 could have missed a gap that needs such a distortion, or an order of the orbitals or charges.", "It is a half-metal, with its gap in the majority spin.", "The ground state leaves out spin–orbit coupling, which is strong on Ru, and can change or remove the moments, and with them the order and any gap."]}}